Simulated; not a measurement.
{"formula": "ZrSn2Se4", "space_group": "Pbam", "property": "phonon spectrum", "method": {"name": "harmonic phonons by finite displacements in r²SCAN+rVV10", "program": "The DFT code for the forces and phonopy 4.13 for the interpolation, with our own scripts for the force constants and sums", "known_error": "In our tests of r²SCAN on insulators without moments, the highest optical frequency at Γ, without any longitudinal shift, was typically 1.3% from the measured one (91 crystals) and the entropy at 298 K 1.2% (62), with nine in ten within about 6 and 4%, but one soft polar mode was 30% too low."}, "notes": ["The force constants are from frozen waves at 8 distinct wavevectors, on a superlattice that is at least 7 Å across.", "The LO–TO splitting is from Born charges and ε∞ found by perturbation theory with r²SCAN.", "The optical frequencies at Γ are without the shift of the longitudinal modes.", "The sums over the modes are given whether or not the crystal survives to each temperature, and leave out anharmonicity and thermal expansion.", "An instability between the calculated wavevectors could be missed, as could a weak one to a uniform strain.", "The Debye temperature is that of a Debye spectrum with the same mean frequency, and can lie far from the usual one, which rests on the sound waves.", "The dispersion's lines are in the reciprocal axes of the conventional cell, and run from Γ up to the wave that doubles the primitive cell. A point with * is interpolated, which is least sure for the lowest branches, and can make a real mode imaginary. At ζ = 0 the longitudinal modes have their shift for that direction. On a superlattice under 10 Å across, a low mode with * can be off by half or more, as one was in our test of HfVGe. Here the interpolation may well make the lowest modes too soft.", "A negative frequency is an imaginary one.", "Wavevectors q are in the reciprocal axes of the conventional cell.", "The values leave out spin–orbit coupling."], "caution": "Some of these results are doubtful; see the notes after them.", "structure": {"cell": {"a": 7.953, "b": 12.875, "c": 3.896}, "sites": [["Zr", "2a", 0, 0, 0], ["Sn", "4h", 0.1628, 0.3479, 0.5], ["Se", "4g", 0.1099, 0.8011, 0], ["Se", "4h", 0.2237, 0.0505, 0.5]], "relaxed_in": "r²SCAN+rVV10", "starting_structure": "a calculated one from the Alexandria database"}, "values": {"has_imaginary_modes": false, "highest_frequency_cm-1": 237, "optical_frequencies_at_gamma_cm-1": [20, 33, 34, 35, 36, 47, 48, 52, 56, 59, 62, 70, 89, 100, 101, 101, 112, 135, 136, 143, 144, 150, 151, 154, 155, 156, 156, 160, 172, 172, 175, 182, 183, 185, 195, 211, 214, 224, 229], "highest_longitudinal_frequency_at_gamma_cm-1": 237, "frequencies_at_zone_boundary_cm-1": {"q = (1/2, 0, 0)": [13, 13, 22, 22, 34, 34, 39, 39, 45, 45, 54, 54, 59, 59, 83, 83, 101, 101, 106, 106, 136, 136, 143, 143, 153, 153, 154, 154, 156, 156, 165, 165, 173, 173, 184, 184, 191, 191, 215, 215, 232, 232], "q = (1/2, 1/2, 0)": [16, 16, 22, 22, 26, 26, 41, 41, 47, 47, 54, 54, 59, 59, 86, 86, 101, 101, 104, 104, 136, 136, 143, 143, 153, 153, 154, 154, 156, 156, 166, 166, 172, 172, 184, 184, 194, 194, 210, 210, 233, 233], "q = (0, 1/2, 0)": [22, 22, 22, 22, 25, 25, 31, 31, 49, 49, 52, 52, 61, 61, 79, 79, 100, 100, 109, 109, 136, 136, 143, 143, 150, 150, 156, 156, 158, 158, 166, 166, 177, 177, 184, 184, 191, 191, 220, 220, 228, 228], "q = (0, 0, 1/2)": [31, 38, 43, 47, 52, 54, 63, 64, 65, 66, 70, 80, 82, 86, 89, 97, 126, 127, 133, 134, 141, 142, 143, 144, 145, 149, 155, 156, 161, 161, 168, 173, 175, 176, 179, 182, 184, 185, 198, 200, 218, 222], "q = (0, 1/2, 1/2)": [37, 37, 46, 46, 49, 49, 63, 63, 68, 68, 72, 72, 84, 84, 95, 95, 127, 127, 134, 134, 142, 142, 145, 145, 147, 147, 155, 155, 160, 160, 174, 174, 174, 174, 180, 180, 184, 184, 199, 199, 220, 220], "q = (1/2, 0, 1/2)": [41, 41, 48, 48, 51, 51, 63, 63, 67, 67, 73, 73, 80, 80, 91, 91, 128, 128, 131, 131, 144, 144, 145, 145, 146, 146, 160, 160, 162, 162, 174, 174, 175, 175, 178, 178, 184, 184, 200, 200, 216, 216], "q = (1/2, 1/2, 1/2)": [42, 42, 46, 46, 50, 50, 64, 64, 67, 67, 73, 73, 80, 80, 91, 91, 128, 128, 131, 131, 144, 144, 145, 145, 146, 146, 160, 160, 162, 162, 174, 174, 175, 175, 178, 178, 184, 184, 200, 200, 216, 216]}, "dispersion_cm-1": {"(ζ, 0, 0)": {"ζ = 0": [0, 0, 0, 20, 33, 34, 35, 38, 47, 48, 53, 56, 59, 62, 70, 89, 100, 101, 105, 112, 135, 136, 143, 144, 150, 151, 154, 155, 157, 157, 160, 172, 172, 182, 183, 185, 188, 195, 211, 222, 224, 237], "ζ = 1/4*": [8, 12, 18, 22, 28, 30, 40, 41, 47, 49, 50, 56, 57, 61, 75, 88, 100, 101, 106, 109, 135, 136, 143, 143, 151, 152, 154, 155, 156, 156, 161, 168, 173, 179, 183, 185, 189, 193, 212, 219, 227, 236], "ζ = 1/2": [13, 13, 22, 22, 34, 34, 39, 39, 45, 45, 54, 54, 59, 59, 83, 83, 101, 101, 106, 106, 136, 136, 143, 143, 153, 153, 154, 154, 156, 156, 165, 165, 173, 173, 184, 184, 191, 191, 215, 215, 232, 232]}, "(0, ζ, 0)": {"ζ = 0": [0, 0, 0, 20, 33, 35, 36, 37, 47, 48, 52, 56, 59, 62, 70, 89, 100, 101, 101, 114, 135, 136, 143, 144, 150, 151, 155, 156, 157, 160, 160, 172, 175, 182, 183, 185, 185, 195, 214, 224, 229, 229], "ζ = 1/4*": [12, 12, 14, 22, 30, 32, 34, 35, 48, 49, 51, 54, 60, 62, 73, 85, 100, 101, 104, 112, 135, 136, 143, 144, 150, 150, 155, 156, 157, 160, 162, 170, 176, 180, 183, 185, 188, 193, 216, 223, 228, 228], "ζ = 1/2": [22, 22, 22, 22, 25, 25, 31, 31, 49, 49, 52, 52, 61, 61, 79, 79, 100, 100, 109, 109, 136, 136, 143, 143, 150, 150, 156, 156, 158, 158, 166, 166, 177, 177, 184, 184, 191, 191, 220, 220, 228, 228]}, "(0, 0, ζ)": {"ζ = 0": [0, 0, 0, 20, 33, 34, 35, 36, 47, 48, 52, 59, 59, 62, 70, 89, 100, 101, 112, 134, 135, 136, 143, 144, 150, 154, 155, 156, 157, 160, 172, 172, 175, 182, 183, 185, 195, 208, 211, 214, 224, 229], "ζ = 1/4*": [-5, 9, 19, 33, 38, 40, 56, 56, 65, 67, 70, 75, 79, 80, 101, 105, 110, 113, 130, 136, 136, 136, 145, 147, 148, 152, 162, 163, 166, 167, 167, 173, 176, 177, 179, 179, 192, 195, 202, 202, 209, 214], "ζ = 1/2": [31, 38, 43, 47, 52, 54, 63, 64, 65, 66, 70, 80, 82, 86, 89, 97, 126, 127, 133, 134, 141, 142, 143, 144, 145, 149, 155, 156, 161, 161, 168, 173, 175, 176, 179, 182, 184, 185, 198, 200, 218, 222]}}, "density_of_states": {"bin_width_cm-1": 20, "percent_of_modes": [3, 9, 8, 11, 6, 5, 10, 14, 18, 8, 7, 1]}, "mean_frequency_cm-1": 123, "mean_frequency_by_element_cm-1": {"Zr": 136, "Sn": 93, "Se": 135}, "debye_temperature_of_the_mean_frequency_K": 235, "widest_gap_cm-1": 0, "zero_point_energy_meV_per_atom": 22.8, "vibrational_free_energy_meV_per_atom": {"50 K": 21, "100 K": 14, "200 K": -14, "298 K": -53, "600 K": -217, "1000 K": -495}, "vibrational_entropy_J_per_K_mol_atoms": {"50 K": 8.4, "100 K": 18.8, "200 K": 33.6, "298 K": 43.0, "600 K": 60.1, "1000 K": 72.8}, "isochoric_heat_capacity_J_per_K_mol_atoms": {"50 K": 11.0, "100 K": 18.8, "200 K": 23.1, "298 K": 24.1, "600 K": 24.7, "1000 K": 24.9}, "isochoric_specific_heat_at_298_K_J_per_g_K": 0.261, "mean_on_site_force_constant_N_per_m": {"Zr": 123, "Sn": 83, "Se": 97}, "rms_displacement_along_one_axis_at_298_K_Å": null, "rms_displacement_along_one_axis_at_0_K_Å": null, "rms_displacement_by_axis_at_298_K_Å": null}, "ground_state": {"method": "r²SCAN+rVV10", "program": "dft", "energy_above_hull_meV_per_atom": 38, "magnetic_order": "none"}, "notes_on_the_results": {"notes": ["No mode is imaginary at the wavevectors that were calculated. Between them the interpolation dips to 18i cm⁻¹ in a few modes, which is probably its own error. Calculated directly at q = (0, 0, 1/6), where it gave 18i, the lowest mode is 19 cm⁻¹.", "The zone's boundary is listed only where a wave doubles the cell. The softest mode there has 52% of its kinetic energy on Sn and 41% on Se. Sn moves furthest.", "The spectrum has no gap wider than 6 cm⁻¹.", "The displacements are unsettled and may be far off, and the sums at 50 to 200 K are less sure than the rest, since they rest on the longest waves, which the interpolation makes too soft.", "The remaining notes are on the crystal's structure and ground state.", "At its size, the gap in r²SCAN+rVV10 is typically 20 to 40% too narrow, by our tests, and can be under half the real one."]}, "run_times": {"this_property": ["r²SCAN+rVV10 single point, 70 runs: from 9 s (14 atoms, 128 k-points) to 3.0 min (84 atoms, 30 k-points) on 16 vCPUs, summing to 64 min.", "r²SCAN DFPT permittivity and Born charges with their ground state (14 atoms, 120 k-points, further k-points of its own for the field's response): 9 s on one H100 GPU.", "phonopy, phonon spectrum and thermal properties from given force constants (14 atoms): 2 s on 4 vCPUs (AMD EPYC).", "phonopy, phonon density of states from given force constants (14 atoms): 2 s on 4 vCPUs (AMD EPYC).", "phonopy, phonon dispersion from given force constants (14 atoms): 2 s on 4 vCPUs (AMD EPYC).", "Together these used 17 vCPU-hours and 9 s of an H100."]}}